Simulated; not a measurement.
{"formula": "CaZn2(PO4)2", "space_group": "P-1", "property": "Seebeck coefficient against doping and temperature", "of": {"carriers": "electrons"}, "method": {"name": "Boltzmann equation at a constant relaxation time, on HSE06's bands with spin–orbit coupling, as our own script fitted them to its levels and r²SCAN's", "program": "The DFT code and BoltzTraP2 26.3.1"}, "notes": ["BoltzTraP2 interpolated the bands from 249 k-points that symmetry leaves distinct, and misses further points near the edges by about 1 meV.", "Each mass is that of one parabolic band with as many electrons and the same conductivity or Seebeck coefficient.", "The values without an axis are for grains of all orientations side by side. In so low a symmetry the axes are the conductivity's principal ones, which are found anew at each doping and temperature.", "While one sign of carrier conducts, the coefficient depends on how the relaxation time changes with energy, and not on its length. The second set of values has scattering in proportion to the density of states, which in doped crystals missed measurements by more, nearly always falling short, and sometimes had the wrong sign.", "The highest power factor is sought among the dopings of 10¹⁷ to 10²¹ per cm³ that give the coefficient the carriers' own sign, and leave the Fermi level within 0.5 eV of the gap.", "Doping only moves the Fermi level in the static crystal's bands, which is crude at 10²¹ per cm³. Phonon drag and polarons are left out, and whether the crystal can be so doped or so heated isn't calculated.", "The remaining notes are on the crystal's structure and ground state.", "The gap in r²SCAN is typically 20 to 30% too narrow, by our tests."], "caution": "Some of these results are doubtful; see the notes after them.", "structure": {"cell": {"a": 4.963, "b": 8.411, "c": 8.955, "alpha": 113.74, "beta": 102.32, "gamma": 94.29}, "sites": [["Ca", "2i", 0.2236, 0.2319, 0.0552], ["Zn", "2i", 0.1631, 0.4213, 0.7156], ["Zn", "2i", 0.3795, 0.11, 0.4134], ["P", "2i", 0.1101, 0.7802, 0.6932], ["P", "2i", 0.3144, 0.7071, 0.1785], ["O", "2i", -0.0073, 0.6697, 0.1471], ["O", "2i", 0.0094, 0.3857, 0.293], ["O", "2i", 0.0405, 0.9395, 0.8299], ["O", "2i", 0.0588, 0.2259, 0.4792], ["O", "2i", 0.3793, 0.7539, 0.0425], ["O", "2i", 0.4243, 0.7876, 0.7025], ["O", "2i", 0.4352, 0.8674, 0.3556], ["O", "2i", 0.4365, 0.5495, 0.1948]], "relaxed_in": "r²SCAN", "starting_structure": "a calculated one from the Materials Project"}, "values": {"net_doping_per_cm3": [1e+18, 1e+19, 1e+20, 1e+21], "seebeck_coefficient_microvolt_per_K": {"300 K": [-408, -217, -71, null], "600 K": [-499, -303, -128, null], "900 K": [-552, -356, -171, null]}, "seebeck_coefficient_with_scattering_by_density_of_states_microvolt_per_K": {"300 K": [-359, -174, -46, null], "600 K": [-449, -255, -89, null], "900 K": [-501, -305, -125, null]}, "seebeck_coefficient_by_axis_microvolt_per_K": {"best conducting": {"300 K": [-409, -218, -72, null], "600 K": [-500, -304, -130, null], "900 K": [-555, -358, -174, null]}, "second": {"300 K": [-409, -218, -71, null], "600 K": [-500, -304, -129, null], "900 K": [-554, -358, -173, null]}, "third": {"300 K": [-408, -216, -70, null], "600 K": [-497, -301, -125, null], "900 K": [-547, -350, -164, null]}}, "conductivity_over_relaxation_time_1e18_per_ohm_m_s": {"300 K": [0.054, 0.53, 5.1, null], "600 K": [0.052, 0.52, 5.0, null], "900 K": [0.05, 0.5, 4.8, null]}, "conductivity_over_relaxation_time_by_axis_1e18_per_ohm_m_s": {"best conducting": {"300 K": [0.059, 0.59, 5.6, null], "600 K": [0.057, 0.57, 5.6, null], "900 K": [0.056, 0.56, 5.4, null]}, "second": {"300 K": [0.053, 0.53, 5.1, null], "600 K": [0.052, 0.52, 5.0, null], "900 K": [0.05, 0.5, 4.9, null]}, "third": {"300 K": [0.049, 0.48, 4.6, null], "600 K": [0.047, 0.46, 4.4, null], "900 K": [0.044, 0.44, 4.2, null]}}, "fermi_level_above_the_conduction_band_bottom_eV": {"300 K": [-0.06, 0.01, 0.14, null], "600 K": [-0.17, -0.04, 0.13, null], "900 K": [-0.31, -0.12, 0.1, null]}, "conductivity_mass_in_electron_masses": {"300 K": [0.53, 0.53, 0.55, null], "600 K": [0.54, 0.55, 0.56, null], "900 K": [0.56, 0.56, 0.58, null]}, "seebeck_mass_in_electron_masses": {"300 K": [0.52, 0.52, 0.53, null], "600 K": [0.52, 0.52, 0.53, null], "900 K": [0.53, 0.53, 0.53, null]}, "highest_power_factor_over_relaxation_time_1e10_W_per_m_K2_s": {"300 K": 3.0, "600 K": 8.2, "900 K": 15}, "doping_at_that_power_factor_per_cm3": {"300 K": 3e+19, "600 K": 9e+19, "900 K": 2e+20}, "seebeck_coefficient_at_that_power_factor_microvolt_per_K": {"300 K": -129, "600 K": -136, "900 K": -139}, "gap_of_these_bands_eV": 5.89}, "ground_state": {"method": "r²SCAN", "program": "dft", "energy_above_hull_meV_per_atom": 0, "magnetic_order": "none"}, "notes_on_the_results": {"notes": ["The bands are r²SCAN's, corrected by a fit to HSE06's own levels at 38 k-points. Near the edges the fit misses a point that is left out of it by about 3 meV, on average.", "The bands have a gap of 5.89 eV, against a gap of 4.61 eV in r²SCAN with spin–orbit coupling.", "Within 0.3 eV of their bottom, the conduction bands have minima at Γ (one valley).", "A null Seebeck coefficient at one doping is where the Fermi level would lie over 0.5 eV beyond the gap, which wasn't calculated."], "on_the_method": {"known_error": "In our only tests with gaps over 1 eV in r²SCAN, on three oxides and TiCoSb, whose gaps reach 2.2 eV, it fell short of all 14 measured coefficients, typically by a third."}}, "run_times": {"this_property": ["r²SCAN+SOC single point with band energies, 7 runs (26 atoms, 40 k-points): from 28 s (bands at 13 k-points) to 87 s (bands at 69 k-points) on 16 vCPUs (AMD EPYC), summing to 6.8 min.", "Gaussian-process model of a hybrid's correction to the bands, 3 runs: 2 to 3 s each on 4 vCPUs (AMD EPYC), summing to 7 s.", "HSE06+SOC single point with band energies, 3 runs (26 atoms, 12 k-points, light settings): from 1.8 min (bands at 9 k-points) to 2.3 min (bands at 12 k-points) on 32 vCPUs (AMD EPYC), summing to 6.0 min.", "BoltzTraP2, band interpolation and Boltzmann transport (26 atoms, 14 bands, 249 irreducible k-points): 7 s on 4 vCPUs (AMD EPYC).", "BoltzTraP2, band interpolation and search for valleys (26 atoms, 14 bands, 249 irreducible k-points): 4 s on 4 vCPUs (AMD EPYC).", "Together these used 5.0 vCPU-hours."]}}